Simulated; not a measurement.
{"formula": "Ti3Mo2Rh", "space_group": "P4/mmm", "property": "relaxed structure and formation energy", "method": {"name": "r²SCAN", "program": "dft", "known_error": "On alloys and other crystals with few anions or none in our tests, it missed measured formation enthalpies by 0.05 eV per atom and volumes by 1.5% on average. Its competing phases and elements may have used any of our builds. Put on one zero, their energies agreed within 0.13 meV per atom in nine of ten, but about one magnetic run in fifty ended in another state."}, "notes": ["A learned potential took the relaxation's first steps, and DFT finished it. No distortion of lower symmetry was looked for, except any that an order of spins or orbitals brings, so the crystal may be unstable against one.", "The hull is built from a list of measured and predicted phases of these elements, in the same method. Most of those were relaxed by a learned potential and then loosely by DFT, which in a few left the potential's cell as it was.", "In our tests the cohesive energies of 22 transition metals missed by 0.4 eV per atom on average, and a compound carries its elements' errors in proportion.", "The states at the Fermi level are averaged over about 0.1 eV.", "A label such as Ti1 counts that element's sites, in the structure's order.", "The formation energy is relative to ω-Ti (lower in r²SCAN than its usual form), bcc Mo and fcc Rh.", "Our list of phases has no other structure of this formula, so none was compared."], "values": {"formation_energy_eV_per_atom": -0.36, "energy_above_hull_meV_per_atom": 58, "cohesive_energy_eV_per_atom": 5.49, "band_gap_eV": 0.0, "states_at_fermi_level_per_eV_per_atom": 0.95, "unenhanced_sommerfeld_coefficient_mJ_per_K2_per_mol_of_atoms": 2.24, "density_g_per_cm3": 7.92, "volume_Å3_per_atom": 15.32, "magnetic_order": "none", "dimensions_of_bonding": 3, "is_polar": false, "nearest_neighbours_Å": {"Ti–Mo": 2.7, "Ti–Rh": 2.71}, "neighbours": {"Ti1": "8 Mo at 2.72 Å and 6 Ti (4 at 3.12 and 2 at 3.16 Å)", "Ti2": "4 Mo at 2.70 Å, 4 Rh at 2.71 Å and 6 Ti (4 at 3.12, 1 at 3.15 and 1 at 3.16 Å)", "Mo": "8 Ti (4 at 2.70 and 4 at 2.72 Å), 5 Mo (4 at 3.12 and 1 at 3.18 Å) and 1 Rh at 3.14 Å", "Rh": "8 Ti at 2.71 Å, 4 Rh at 3.12 Å and 2 Mo at 3.14 Å"}, "lowest_mixture_of_other_formulas": [{"formula": "Ti2Mo2Rh", "space_group": "I4/mmm", "share_of_atoms": 0.486, "formation_energy_eV_per_atom": -0.499, "structure_is_by_analogy": true}, {"formula": "Ti2Mo", "space_group": "C2/m", "share_of_atoms": 0.292, "formation_energy_eV_per_atom": -0.087, "structure_is_by_analogy": true}, {"formula": "Ti8Mo3Rh5", "space_group": "I4/mmm", "share_of_atoms": 0.222, "formation_energy_eV_per_atom": -0.672, "structure_is_from": "our own calculations"}], "energy_above_that_mixture_meV_per_atom": 58}, "structure": {"cell": {"a": 3.117, "c": 9.464}, "sites": [["Ti", "1a", 0, 0, 0], ["Ti", "2g", 0, 0, 0.3336], ["Mo", "2h", 0.5, 0.5, 0.1679], ["Rh", "1d", 0.5, 0.5, 0.5]], "relaxed_in": "r²SCAN", "before_relaxation": {"source": "a calculated one from the Alexandria database", "space_group": "P4/mmm", "cell": {"a": 3.133, "c": 9.493}, "sites": [["Ti", "1a", 0, 0, 0], ["Ti", "2g", 0, 0, 0.3332], ["Mo", "2h", 0.5, 0.5, 0.1672], ["Rh", "1d", 0.5, 0.5, 0.5]]}}, "notes_on_the_results": {"notes": ["No lower state came from starting with parallel or opposed spins."]}, "run_times": {"relaxation_and_ground_state": ["The learned potential PET-MAD, first guess at the structure, which DFT may not use (6 atoms): 12 s on 4 vCPUs (AMD EPYC).", "r²SCAN single point, 21 runs: from 10 s (6 atoms, 400 k-points, light settings) to 39 s (12 atoms, 192 k-points, spin-polarised, light settings) on 4 vCPUs (Intel Xeon), summing to 6.8 min.", "r²SCAN relaxation (6 atoms, 392 k-points, 5 steps): 25 s on 4 vCPUs (Intel Xeon).", "r²SCAN relaxation (6 atoms, 968 k-points, 4 steps): 7 s on 16 vCPUs (Intel Xeon).", "r²SCAN single point with band energies (6 atoms, 486 k-points, bands at 234 k-points): 14 s on 4 vCPUs (Intel Xeon).", "Together these used 32 vCPU-minutes."]}}